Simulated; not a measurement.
{"title": "BH₃(g) + H* → BH₂* + H₂(g), at a surface Si atom on H-covered Si(001)-2×1, strained by −3.0% in its plane", "sort": "exchange with a surface group", "process": "epitaxy on Si from the vapour, or its doping, pretreatment or contamination", "equation": "BH₃(g) + H* → BH₂* + H₂(g)", "surface": "H-covered Si(001)-2×1, strained by −3.0% in its plane: rows of dimers, eight to a cell. Each dangling bond bears H. The site is a surface Si atom. In the equation, * marks a group on the surface.", "molecules": ["borane"], "series": [{"series": "exchange with a surface group, as the strain changes (reaction: BH₃(g) + H* → BH₂* + H₂(g); crystal: Si; face: (001)-2×1; cover of the other sites: H; at a surface Si atom)", "what_changes": "the strain", "here": "strained by −3.0% in its plane"}, {"series": "exchange with a surface group, as the reaction changes (crystal: Si; face: (001)-2×1; cover of the other sites: H; strain: strained by −3.0% in its plane; at a surface Si atom)", "what_changes": "the reaction", "here": "BH₃(g) + H* → BH₂* + H₂(g)"}], "method": {"slab": "The slab has 7 atomic layers, and was built, before its strain, at the bulk's r²SCAN+rVV10 lattice constants. Its lowest two layers are held, as is the underside's ending of H. The top's reconstruction and cover were chosen, and weren't tested against others. For this record DFT relaxed all but the 64 held atoms of the slab's 160 (Si₁₁₂H₄₈), in a periodic cell of 14.91 by 14.91 Å at 90° (2.22 nm²) that is 25 Å high.", "dft": "Plane-wave PAW DFT in our DFT code, with a cutoff of 510 eV (around which the plane waves fade out), the single k-point (0.25, 0.25), Gaussian smearing of 0.02 eV and a dipole correction. Each gas is one molecule in a box, at the same cutoff. Structures were converged on r²SCAN+rVV10's own forces, to 0.03 eV/Å unless a doubt says otherwise, by our optimiser, in which a learned potential only chooses the next point. Each energy is then a single point with a search for lower electronic states, magnetic ones included. The values in HSE06-D3(BJ), rev-vdW-DF2, RPBE and ωB97M-V are such single points on r²SCAN+rVV10's structures, and not those methods' own minima or saddles. RPBE has no dispersion term, so can put a state that dispersion binds, as it does a large adsorbed molecule, far too high.", "search": "Paths were searched with the potential PET-MAD (PET-MAD-S 1.6, learned from r²SCAN without spin), with D3(BJ) added. From 1 choice of reacting atoms it relaxed 240 poses with the bonds half made, tried to climb from 23 of them to saddles, and drove the bonds from 78 other starts, and found 0 paths. A path, or another reaction altogether, may exist.", "zero_point_terms": "They are harmonic, from the vibrations of 10 atoms at and around the reacting bonds, with all the others held. Each is for r²SCAN+rVV10's own states, and needn't suit a method whose value is between others."}, "known_errors": ["This sort of step hasn't been checked against measurements. Where 17 of our saddles' energies from the gas were set against experiments, mostly for small molecules on silicon and metals, r²SCAN+rVV10 was off by 0.38 eV on average (70% of their mean size), and too low in 16. On the same structures the error was 0.30 eV (55%) in rev-vdW-DF2, 0.28 eV (51%) in RPBE.", "In 94 random steps of this kind, a second search with two to four times the tries found a path more than 0.1 eV lower, or one with no barrier, in 6, where barriers averaged 1.0 eV. Six slower ones hadn't ended, and neither search can find a mechanism that wasn't among its routes.", "On our structures, mostly of non-metals, VASP's single points repeated 133 of r²SCAN+rVV10's barriers to 0.008 eV on average (1% of their mean size), and 159 reaction energies to 0.012 eV (1%). A finer k-mesh moved such values by under 0.01 eV on average (under 1%), and by 0.17 eV at most.", "Energies are electronic ones, extrapolated to no smearing, with no zero-point, thermal or entropy terms and no spin–orbit coupling. They hold for this slab and coverage, and the slab's size wasn't varied for this case."], "doubts": ["Some of these results are doubtful; see the notes after them."], "reacting_bonds": {"where_the_product's_search_began": "the two bonds swap partners", "bonds_to_form": ["B161–Si11", "H162–H159"], "bonds_to_break": ["B161–H162", "Si11–H159"]}, "outcome": "No path for this step was found, so the barrier is unknown. One search ended thus: “The search with the potential found no path.” The product is the lowest that a separate search with the potential found, relaxed by DFT.", "values": [{"quantity": "barrier", "definition": "No path was found.", "eV": null}, {"quantity": "reaction energy", "definition": "The energy of the products apart less that of the reactants apart. It's negative where the step releases energy.", "eV": {"r²SCAN+rVV10": -0.14, "HSE06-D3(BJ)": -0.14, "rev-vdW-DF2": -0.23, "RPBE": 0.04, "ωB97M-V": 0.1}, "agreement": "The slab's 4 methods with dispersion disagree on the sign, and span 0.33 eV, or 236% of r²SCAN+rVV10's value. RPBE, without dispersion, has the opposite sign to r²SCAN+rVV10.", "zero_point_term_to_add_eV": {"r²SCAN+rVV10": -0.09}}], "states": {"about": "All of these are r²SCAN+rVV10's, unless a key names another method. An atom's number is its place in the cell, and a bonded neighbour is any atom within about 1.3 times the sum of the covalent radii, which at a saddle can be a mere contact. Stiff vibrations are the harmonic ones above 1300 cm⁻¹, of the atoms around the reacting bonds alone. Bader's charges are left out where their basins were doubtful, and on a slab with covalent bonds between like atoms, where their signs can mislead. Löwdin's are on another scale, and are too positive by the electrons that their orbitals miss, as their mean shows. A slab's gap and edges are those of the whole thin slab at its k-points, surface states and underside included, so they aren't the material's own. Those points omit Γ, so they can overstate even the slab's gap, and serve only to compare states. Where a molecule has no bound empty level, its LUMO is a state of its box. The dipole is the whole cell's, and is positive where its positive end is on top.", "in_order": [{"state": "the surface before the step", "is": "a minimum", "lengths_Å": {"Si11–H159": 1.49}, "stiff_vibrations_per_cm": [2159, 2165], "bonded_neighbours_Å": {"Si11": "H159 1.49, Si23 2.33, Si27 2.33, Si12 2.40", "H159": "Si11 1.49"}, "loewdin_charges_e": {"Si11": 0.15, "H159": -0.04, "mean of all atoms": 0.04}, "gap_eV": {"r²SCAN+rVV10": 1.74, "HSE06-D3(BJ)": 2.22}, "band_edges_from_the_vacuum_eV": {"r²SCAN+rVV10": {"highest_filled": -5.13, "lowest_empty": -3.39}, "HSE06-D3(BJ)": {"highest_filled": -5.39, "lowest_empty": -3.17}}, "dipole_e_Å": 0.26}, {"state": "the arriving gas", "is": "a molecule of BH₃", "lengths_Å": {"B161–H162": 1.19}, "stiff_vibrations_per_cm": [2560, 2691, 2692], "bonded_neighbours_Å": {"B161": "H163 1.19, H164 1.19, H162 1.19", "H162": "B161 1.19"}, "loewdin_charges_e": {"B161": 0.02, "H162": 0.06, "mean of all atoms": 0.05}, "homo_lumo_gap_eV": {"r²SCAN+rVV10": 6.27, "HSE06-D3(BJ)": 7.17}}, {"state": "the surface after the step", "is": "a minimum", "lengths_Å": {"B161–Si11": 1.92}, "stiff_vibrations_per_cm": [2121, 2484, 2568], "bonded_neighbours_Å": {"Si11": "B161 1.92, Si23 2.31, Si27 2.31", "B161": "H164 1.20, H163 1.20, Si11 1.92, Si12 2.11"}, "loewdin_charges_e": {"Si11": 0.46, "B161": -0.68, "mean of all atoms": 0.04}, "gap_eV": {"r²SCAN+rVV10": 1.37, "HSE06-D3(BJ)": 1.86}, "band_edges_from_the_vacuum_eV": {"r²SCAN+rVV10": {"highest_filled": -5.3, "lowest_empty": -3.92}, "HSE06-D3(BJ)": {"highest_filled": -5.56, "lowest_empty": -3.7}}, "dipole_e_Å": 0.05, "other_bonds_since_the_reactants": "Si12–B161 formed, and Si11–Si12 parted"}, {"state": "the leaving gas", "is": "a molecule of H₂", "lengths_Å": {"H162–H159": 0.74}, "stiff_vibrations_per_cm": [4433], "bonded_neighbours_Å": {"H159": "H162 0.74", "H162": "H159 0.74"}, "loewdin_charges_e": {"H159": 0.04, "H162": 0.04, "mean of all atoms": 0.04}, "homo_lumo_gap_eV": {"r²SCAN+rVV10": 10.91, "HSE06-D3(BJ)": 11.49}}]}, "structures": {"about": "Positions in Å of the reacting groups and the atoms that hold them, with the vacuum along +z. The slab is periodic in its plane, so two bonded atoms may be printed a cell apart. The minima and saddles are r²SCAN+rVV10's.", "the surface before the step": "Si11 8.12 7.46 15.20; Si12 10.52 7.46 15.20; Si23 7.55 5.59 13.94; Si27 7.55 9.32 13.94; H159 7.54 7.46 16.58", "the surface after the step": "Si11 7.96 7.46 15.18; Si12 10.89 7.46 15.35; Si23 7.51 5.57 13.94; Si27 7.51 9.35 13.94; B161 9.22 7.45 16.63; H163 9.36 6.41 17.22; H164 9.36 8.49 17.22"}, "notes_on_the_results": {"doubts": ["By the surface after the step, Si11–Si12 parted too. The equation doesn't show that, and the energies include it."]}, "run_times": ["relaxations with the learned potential PET-MAD and D3(BJ) (160 atoms): 23 s on 8 vCPUs (AMD EPYC).", "search for the step's paths with the learned potential PET-MAD and D3(BJ), 2 runs (164 atoms): 5,531 to 9,459 s each on 16 vCPUs (AMD EPYC, Intel Xeon).", "search for the lowest product with the learned potential PET-MAD and D3(BJ) (164 atoms): 387 s on 16 vCPUs (AMD EPYC).", "r²SCAN+rVV10 relaxation in our DFT code, with the learned potential PET-MAD choosing the steps, 2 runs (160 to 162 atoms): 72 to 91 s each on 16 vCPUs (AMD EPYC).", "r²SCAN+rVV10 single point in our DFT code, with a search for lower electronic states, 2 runs (160 to 162 atoms): 99 to 149 s each on 16 vCPUs (AMD EPYC).", "r²SCAN+rVV10 relaxation of a molecule in our DFT code, with the learned potential PET-MAD choosing the steps, 2 runs (2 to 4 atoms): 18 to 24 s each on 8 vCPUs (AMD EPYC, Intel Xeon).", "r²SCAN+rVV10 single point of a molecule in our DFT code, with a search for lower electronic states, 2 runs (2 to 4 atoms): 20 to 22 s each on 8 vCPUs (AMD EPYC).", "rev-vdW-DF2 single point of a molecule in our DFT code, with a search for lower electronic states, 2 runs (2 to 4 atoms): 9 to 13 s each on 8 vCPUs (AMD EPYC).", "RPBE single point of a molecule in our DFT code, with a search for lower electronic states, 2 runs (2 to 4 atoms): 5 to 6 s each on 8 vCPUs (AMD EPYC).", "HSE06-D3(BJ) single point of a molecule in our DFT code, with a search for lower electronic states, 2 runs (2 to 4 atoms): 12 to 14 s each on 8 vCPUs (AMD EPYC).", "ωB97M-V single point of a molecule in our DFT code, with a search for lower electronic states, 2 runs (2 to 4 atoms): 25 to 26 s each on 8 vCPUs (AMD EPYC).", "rev-vdW-DF2 single point in our DFT code, with a search for lower electronic states, 2 runs (160 to 162 atoms): 92 s each on 16 vCPUs (AMD EPYC).", "RPBE single point in our DFT code, with a search for lower electronic states, 2 runs (160 to 162 atoms): 73 to 77 s each on 16 vCPUs (Intel Xeon).", "HSE06-D3(BJ) single point in our DFT code, with a search for lower electronic states, 2 runs (160 to 162 atoms): 22 to 27 s each on one H200.", "ωB97M-V single point in our DFT code, with a search for lower electronic states, 2 runs (160 to 162 atoms): 61 to 63 s each on one H200.", "r²SCAN+rVV10 force constants by finite differences in our DFT code, 2 runs (160 to 162 atoms): 482 to 666 s each on 16 vCPUs (AMD EPYC).", "r²SCAN+rVV10 force constants by finite differences in our DFT code, 2 runs (2 to 4 atoms): 21 to 39 s each on 8 vCPUs (AMD EPYC)."]}